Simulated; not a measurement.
{"formula": "Pd2SnO6", "space_group": "C2/m", "property": "one free layer's structure and bands, and the energy to peel it off the crystal", "method": {"name": "r²SCAN+rVV10, with HSE06 for the gap that is marked so", "program": "dft", "known_error": "In our tests its exfoliation energies lay within the wide scatter of measurements for three crystals and 35% under the one measurement for a fourth, the gaps of 11 monolayers were on average a fifth narrower than tunnelling spectra give on a substrate (which itself narrows them), and the ionisation energies of three dichalcogenides were within 0.15 eV of the usual values on a substrate, so that with the narrow gaps their affinities came out 0.4 to 0.6 eV too large, while wide-gap BN's ionisation energy was 1.5 eV too small. Those tests were all without HSE06."}, "notes": ["Here k is in the reciprocal vectors of the layer's cell.", "The layer's other figures leave out spin–orbit coupling.", "The shortest contact between the crystal's layers is O–O.", "The layer was relaxed with about 14 Å of vacuum between its images, keeping its symmetry, and wasn't tested for distortions or unstable vibrations. Its cell is converged to about 0.3% by its stress, with any steps made between relaxations in fixed cells.", "The space group and the ground state are the bulk crystal's, as are the sizes of the errors in the later notes, though their warnings about the method hold for the layer too.", "The remaining notes are on the crystal's structure and ground state.", "The gap of an oxide of Zn, Cd, In or tetravalent Sn in r²SCAN+rVV10 is often half the real one."], "caution": "Some of these results are doubtful; see the notes after them.", "structure": {"free_layer": {"layer_group_in_its_standard_setting": "c2/m11", "cell": {"a": 3.092, "b": 8.144, "gamma": 100.94}, "columns": ["element", "x", "y", "height_Å"], "atoms": [["Pd", 0.6684, 0.3368, -0.009], ["Pd", 0.3316, 0.6632, 0.009], ["Sn", 0.0, 0.0, 0.0], ["O", 0.5589, 0.1178, -1.007], ["O", 0.8837, 0.7674, -0.979], ["O", 0.2225, 0.4451, -0.973], ["O", 0.7775, 0.5549, 0.973], ["O", 0.1163, 0.2326, 0.979], ["O", 0.4411, 0.8822, 1.007]], "relaxed_in": "r²SCAN+rVV10"}, "bulk_crystal": {"cell": {"a": 12.236, "b": 3.11, "c": 5.572, "beta": 93.13}, "sites": [["Pd", "4i", 0.3326, 0, 0.6604], ["Sn", "2a", 0, 0, 0], ["O", "4i", 0.1678, 0, 0.1101], ["O", "4i", 0.1716, 0, 0.5725], ["O", "4i", 0.4937, 0, 0.7544]], "relaxed_in": "r²SCAN+rVV10", "starting_structure": "a calculated one from the Alexandria database"}}, "values": {"exfoliation_energy_meV_per_Å2": 26.2, "exfoliation_energy_meV_per_atom": 73, "exfoliation_energy_from_a_better_stacking_meV_per_Å2": 27.2, "layer_band_gap_eV": 1.88, "layer_gap_is_direct": false, "layer_least_direct_gap_eV": 2.05, "layer_valence_top_at": "k = (0, 0.5)", "layer_conduction_bottom_at": "a point near k = (0.33, 0.33)", "layer_band_gap_hse06_eV": 3.3, "layer_band_gap_with_spin_orbit_eV": 1.88, "layer_ionisation_energy_eV": 8.06, "layer_electron_affinity_eV": 6.18, "layer_magnetic_order": "none", "layer_thickness_between_outermost_nuclei_Å": 2.01, "layer_strain_when_freed_percent": -0.6, "layer_spacing_in_the_crystal_Å": 4.23, "shortest_contact_between_layers_Å": 2.85}, "ground_state": {"method": "r²SCAN+rVV10", "program": "dft", "energy_above_hull_meV_per_atom": 102, "magnetic_order": "none"}, "notes_on_the_results": {"notes": ["By an estimate from runs of rigid layers, the crystal would gain 1.0 meV/Å² by sliding its layers to another stacking.", "Where the edges lie is less sure than the gap, since other valleys may come close.", "In HSE06, by the DFT code, at the same positions and without spin–orbit coupling, the layer's gap is 3.30 eV, indirect by 0.15 eV. The crystal's gap in HSE06 is 2.85 eV.", "In the DFT code's r²SCAN+rVV10, the layer's gap is 1.88 eV with spin–orbit coupling and 1.88 eV without."]}, "run_times": {"this_property": ["r²SCAN+rVV10 single point, 10 runs (9 atoms): from 9 s to 13 s (both of those: 168 k-points) on 4 vCPUs (AMD EPYC), summing to 1.9 min.", "r²SCAN+rVV10 relaxation in a fixed cell, 4 runs (9 atoms, 24 k-points, cell with vacuum): from 8 s to 18 s (both of those: 5 steps) on 16 vCPUs, summing to 45 s.", "r²SCAN+rVV10 single point with band energies, 4 runs (9 atoms): from 8 s (20 k-points, bands at 37 k-points) to 10 s (20 k-points, bands at 63 k-points) on 16 vCPUs (AMD EPYC), summing to 36 s.", "HSE06 single point with band energies, 2 runs (9 atoms): 11 s (80 k-points, bands at 3 k-points) and 18 s (20 k-points, bands at 4 k-points) on 16 vCPUs (AMD EPYC).", "r²SCAN+rVV10+SOC single point with band energies (9 atoms, 20 k-points, bands at 13 k-points): 13 s on 16 vCPUs (Intel Xeon).", "Together these used 41 vCPU-minutes."]}}